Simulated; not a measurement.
{"formula": "Ti6AuSn", "space_group": "Pm-3", "property": "orbital make-up of the electronic states", "method": {"name": "r²SCAN, with Löwdin's projections of the states", "program": "our DFT code", "known_error": "In our tests on 61 crystals, our DFT code and VASP agreed within 0.05 eV on a centre and 1 point on a share nine times in ten, but another choice of orbitals often changes a share by 10 to 60% of itself, and typically moves a centre by 0.1 eV, or by 0.3 for an early metal's d and 0.7 for a metal's p."}, "notes": ["Our DFT code projects the states on free atoms' orbitals, made orthogonal by Löwdin's method, and our own script averages over energy, so counts and shares are approximate.", "A shell's centre is the mean energy of the middle 80% of its filled states, over all its element's atoms, and its marks are the means around their 10% and 90% points. Its count includes its share of the bonds, so a formally empty shell has one too.", "Energies are from the Fermi level, and states are counted down to −12 eV, or −17 for Ti 3d, Sn 5s and Sn 5p. A shell may have gaps between its marks, so its centre is a mean and needn't be a level. Weight in a distant band can pull a mark far out, and the centre too.", "Densities of states are of both spins, and are converged to about 5%, except beside narrow peaks and in dips. Those at the Fermi level are averaged over about 0.1 eV, so beside a steep edge they take in its tail.", "The rest of the states lies in shells that aren't named, such as most elements' outer s, or in no orbital, as between the atoms. Most metals' empty p shells aren't projected on, so their neighbours' counts and shares take in part of that weight.", "These states are calculated without spin–orbit coupling, which would split Au 5d and Sn 5p."], "caution": "The crystal's structure or ground state is in some doubt; see the notes after the results.", "structure": {"cell": {"a": 5.153}, "sites": [["Ti", "6f", 0.2431, 0, 0.5], ["Au", "1a", 0, 0, 0], ["Sn", "1b", 0.5, 0.5, 0.5]], "relaxed_in": "r²SCAN", "starting_structure": "a calculated one from the Open Quantum Materials Database"}, "values": {"filled_shells": {"Ti 3d": {"electrons_per_atom": 3.0, "centre_eV": -1.19, "lower_mark_eV": -3.9, "upper_mark_eV": -0.3}, "Au 5d": {"electrons_per_atom": 9.4, "centre_eV": -5.49, "lower_mark_eV": -5.6, "upper_mark_eV": -4.9}, "Sn 5s": {"electrons_per_atom": 1.3, "centre_eV": -8.43, "lower_mark_eV": -9.0, "upper_mark_eV": -5.3}, "Sn 5p": {"electrons_per_atom": 3.3, "centre_eV": -3.19, "lower_mark_eV": -4.6, "upper_mark_eV": -1.4}}, "states_at_the_fermi_level_per_eV_per_atom": 0.61, "mean_states_per_eV_per_atom_in_ranges_from_the_fermi_level": {"−1.5 to 0 eV": 1.25, "−0.3 to 0 eV": 0.94, "0 to 0.3 eV": 0.78, "0 to 1.5 eV": 0.99}, "shares_at_the_fermi_level_percent": {"Ti 3d": 87, "Sn 5p": 2, "Au 5d": 1, "the rest": 9}, "states_at_the_fermi_level_per_eV_per_atom_of_its_element": {"Ti 3d": 0.71, "Au 5d": 0.046, "Sn 5s": 0.014, "Sn 5p": 0.12}}, "ground_state": {"method": "r²SCAN", "program": "our DFT code", "energy_above_hull_meV_per_atom": 10, "magnetic_order": "antiferromagnetic"}, "notes_on_the_results": {"notes": ["Within 1.5 eV of the Fermi level the density of states, per eV and atom and averaged over about 0.1 eV, is highest (1.73) at +0.60 eV. It stays above half of that from +0.18 to +1.03 eV. Within 1.5 eV of the Fermi level it is lowest (0.46) at +1.45 eV.", "The remaining notes are on the crystal's structure and ground state.", "Only some starts reach its moments, and DFT often gives such a metal moments that the real one lacks, so this one's may not be real.", "In its magnetic order, a distortion strains the crystal by up to 0.2%, which is averaged out in the structure that is given."]}, "run_times": {"this_property": ["Our DFT code, r²SCAN single point with density of states (16 atoms, 175 k-points, 1,053-point k-mesh for the density of states, spin-polarised): 59 s on 16 vCPUs (AMD EPYC)."]}}